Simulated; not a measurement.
{"formula": "Sr3Ag8", "space_group": "Immm", "property": "optical response and colour of a metal", "method": {"name": "r²SCAN", "program": "dft", "known_error": "In our tests on 21 metals, its reflectance near 633 nm missed the measured one by 4 percentage points in the median, but by 19 to 28 in copper, TiN and AuAl₂, and in an earlier test by 38 in VN."}, "notes": ["The spectrum is that of independent particles, without local fields or spin–orbit coupling. The free electrons' damping isn't calculated, but taken as 0.1 eV. The transitions between bands are smeared by 0.1 eV, and their lifetimes, which would smooth peaks and dips, are left out.", "A reflectance is a flat surface's at normal incidence, and the colour is that of its mirror reflection in daylight. They and ε are means over polarisations. The film is free-standing and has that mean ε, and the sunlight is AM1.5G. The sphere is far smaller than the wavelength, and a value for a range is a mean over photon energy.", "r²SCAN puts the filled d bands of Ag too high, so any transitions from them begin too low, in a true metal by some tenths of an eV.", "The lowest plasmon is taken as the first energy at which ε₁ rises through zero with an ε₂ under 2, or under 5 if that zero is sharp. The strongest peak of energy loss can lie far higher."], "structure": {"cell": {"a": 4.125, "b": 4.636, "c": 28.898}, "sites": [["Sr", "2a", 0, 0, 0], ["Sr", "4j", 0.5, 0, 0.3541], ["Ag", "4i", 0, 0, 0.255], ["Ag", "4i", 0, 0, 0.4524], ["Ag", "4j", 0.5, 0, 0.0968], ["Ag", "4j", 0.5, 0, 0.1909]], "relaxed_in": "r²SCAN", "starting_structure": "a calculated one from the Alexandria database"}, "values": {"unscreened_plasma_energy_of_free_electrons_eV": 4.55, "least_unscreened_plasma_energy_over_polarisations_eV": 3.81, "polarisation_of_plasmon_and_onset": "along c", "lowest_plasmon_eV": 3.98, "interband_onset_eV": null, "width_of_clear_window_above_plasmon_eV": 0.0, "reflectance_percent": {"450 nm": 66, "550 nm": 67, "633 nm": 67, "650 nm": 68}, "permittivity_at_633_nm": {"ε1": -9.9, "ε2": 9.3}, "interband_ε2": {"0.5 eV": 65, "0.75 eV": 36, "1 eV": 25, "1.25 eV": 27, "1.5 eV": 17, "2 eV": 8.9, "3 eV": 3.7, "5 eV": 3.6}, "plasmonic_quality_−ε1/ε2_at_633_nm": 1.1, "colour_CIELAB": {"L*": 85, "a*": 0, "b*": 1, "C*": 1}, "sunlight_absorbed_by_an_opaque_piece_percent": 30, "daylight_through_a_10_nm_film_percent": 42, "width_of_hyperbolic_range_eV": 0.0, "absorption_of_a_small_sphere_in_water_um2_per_um3": {"400 to 700 nm": 36, "700 to 1350 nm": 5.4}, "mean_interband_ε2_from_800_to_2500_nm": 31}, "ground_state": {"method": "r²SCAN", "program": "dft", "energy_above_hull_meV_per_atom": 45, "magnetic_order": "none"}, "notes_on_the_results": {"notes": ["The free electrons' plasma energy is 4.55 eV (3.8 along a, 4.8 along b and 5.0 along c). The plasmon is given for light polarised along c, where the crystal conducts best. With the transitions between bands, the lowest plasmon lies at 3.98 eV, where that polarisation's ε₁ rises through zero and ε₂, with the free electrons' part, is 1.9. By axis, the lowest plasmons are: none under 8 eV (a zero at 4.16 eV is too damped) along a, 7.26 eV (a zero at 4.07 eV is too damped) along b and 3.98 eV along c.", "Up to 8 eV, the mean ε₂ of the transitions between bands has a local peak of 3.6 at 5.0 eV. For light polarised along c, the ε₂ of the transitions between bands is already over 1 at 0.3 eV, the lowest energy that is looked at, so no onset is given. It is over 1 at the plasmon, so no clear window, in which it would stay under 1, opens there.", "At 633 nm, by axis, ε is −3.1 + 10i along a, −11 + 10i along b and −15 + 7.7i along c. Depending on the polarisation, it reflects 50% along a, 71% along b and 81% along c, a contrast of 31 points.", "Between 0.5 and 5 eV, a small sphere of it in water absorbs with its most prominent peak at 3.28 eV, where its cross-section for each volume is 135 μm² per μm³ and ε is −2.8 + 1.6i for the polarisation that absorbs most. The sphere's plasmon needs ε₁ near −3.5 and a small ε₂.", "From 5.09 eV to 6.06 eV, ε₁ is negative for one polarisation and positive for another, and that is the widest of several such stretches. But to count as hyperbolic it has to be larger in size than ε₂ in both, and no such range is 0.05 eV wide. Within that stretch it comes nearest at 5.58 eV, where ε is 0.31 + 3.4i along a, −0.31 + 3.3i along b and −0.25 + 3.5i along c."]}, "run_times": {"this_property": ["r²SCAN single point with independent-particle optics (11 atoms, 256 k-points, 128-point k-mesh for the optics, 185 bands, k·p interpolation between the k-points): 2.6 min on 4 vCPUs (AMD EPYC)."]}}